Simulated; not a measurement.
{"formula": "Bi2CdS4", "space_group": "C2/m", "property": "an insulator's quasiparticle gap, with spin–orbit coupling", "method": {"name": "G₀W₀ with spin–orbit coupling, starting from the crystal as relaxed in r²SCAN+rVV10", "program": "dft", "run_in": "G₀W₀ with spin–orbit coupling", "as_run": ["G₀W₀ from r²SCAN, by the DFT code, on the structure that r²SCAN+rVV10 relaxed in the DFT code, with the screening's full dependence on frequency and without phonons. Each band edge is then moved as spin–orbit coupling moves it in r²SCAN."], "by_quantity": ["band gap, least direct gap: G₀W₀ from r²SCAN, plus r²SCAN's shift by spin–orbit coupling"], "in_general": "One step of many-body perturbation theory corrects the band edges, usually r²SCAN's. With elements beyond Ni, each then moves as spin–orbit coupling moves it in r²SCAN. Excitons and phonons are left out. On 23 heavy-atom crystals it missed measured gaps by 0.2 eV on average and 0.9 at worst, mostly too wide. Beyond those, CsF's was 0.8 too narrow. Copper's filled d levels make gaps about 1 eV too narrow, probably partly because our basis is incomplete. The DFT code calculates the quasiparticle levels, and r²SCAN's with and without the coupling. Our own scripts extrapolate the first in plane waves and k-points, interpolate them onto the crystal's denser bands, and add the coupling's effect.", "caveats": ["No parameter was fitted to measurement, but r²SCAN is G₀W₀'s usual start here because it came nearest to measured gaps in tests, which may have included this crystal."]}, "notes": ["G₀W₀ from r²SCAN, by the DFT code, on the structure that r²SCAN+rVV10 relaxed in the DFT code, with the screening's full dependence on frequency and without phonons. Each band edge is then moved as spin–orbit coupling moves it in r²SCAN."], "caution": "Some of these results are doubtful; see the notes after them.", "structure": {"cell": {"a": 13.032, "b": 3.976, "c": 14.695, "beta": 116.31}, "sites": [["Bi", "4i", 0.2157, 0, 0.3683], ["Bi", "4i", 0.3485, 0, 0.1414], ["Cd", "2a", 0, 0, 0], ["Cd", "2c", 0, 0, 0.5], ["S", "4i", 0.0054, 0, 0.1762], ["S", "4i", 0.1761, 0, 0.6828], ["S", "4i", 0.3348, 0, 0.9573], ["S", "4i", 0.3933, 0, 0.5565]], "relaxed_in": "r²SCAN+rVV10", "starting_structure": "a calculated one from the Open Quantum Materials Database"}, "values": {"band_gap_by_G₀W₀_plus_r²SCAN's_shift_by_spin–orbit_coupling_in_eV": 1.56, "least_direct_gap_by_G₀W₀_plus_r²SCAN's_shift_by_spin–orbit_coupling_in_eV": 1.74, "excess_of_the_least_direct_gap_over_the_band_gap_by_G₀W₀_plus_r²SCAN's_shift_by_spin–orbit_coupling_in_eV": 0.18}, "notes_on_the_results": {"notes": ["Band gap in G₀W₀, with spin–orbit coupling: 1.56 eV, indirect, from a point near k = (0.01, 0.19, 0.01) to a point near k = (0.71, 0, 0.02). The least direct gap is 1.74 eV, at a point near k = (0.72, 0, −0.06). Here k is in the reciprocal axes of the conventional cell. Without the coupling the band gap is 2.02 eV. The steps and the error that follow are of that gap.", "In r²SCAN without rVV10, G₀W₀'s two edge states lie 1.65 eV apart. With bare exact exchange in place of r²SCAN's exchange and correlation they would lie 6.8 eV apart, so screening takes back 4.8 eV. The quasiparticles' weights Z are 0.76 at the top and 0.79 at the bottom.", "Convergence: 24 k-points, with the screening and the empty bands cut off at 100 eV, give an unconverged 1.91 eV. Extrapolating the mesh, from 5 and 24 points, changes that by −0.01 eV. Extrapolating the basis, by runs with harder PAW files and cutoffs of up to 260 eV on a coarser mesh, and by a remainder that is fitted to higher cutoffs in small cells, changes it by +0.11 eV. An edge lies between the mesh's points, where the correction is interpolated. The numerical error is about ±0.06 eV, mostly from the basis."], "on_the_method": {"caveats": ["An edge lies between the mesh's points, where the correction is interpolated. The numerical error is about ±0.06 eV, mostly from the basis."], "uncertainty_of_the_calculation": {"band gap": "0.06 eV"}}}, "run_times": {"this_calculation": ["G₀W₀@r²SCAN quasiparticle energies with their ground state, 3 runs (14 atoms): from 18 s (4 k-points, 849 bands, 100 eV screening cutoff) to 29 s (4 k-points, 924 bands, 105 eV screening cutoff) on 4 vCPUs (AMD EPYC), summing to 68 s.", "G₀W₀@r²SCAN quasiparticle energies with their ground state, 2 runs (14 atoms): 22 s (4 k-points, 1,733 bands, 165 eV screening cutoff) and 25 s (24 k-points, 849 bands, 100 eV screening cutoff) on 16 vCPUs (AMD EPYC).", "G₀W₀@r²SCAN quasiparticle energies with their ground state (14 atoms, 4 k-points, 3,339 bands, 260 eV screening cutoff): 2.5 min on 60 vCPUs (AMD EPYC).", "r²SCAN+rVV10 single point with band energies, 2 runs (14 atoms, 36 k-points): 6 s (bands at 6 k-points) and 6 s (bands at 4 k-points) on 4 vCPUs (AMD EPYC).", "r²SCAN single point (14 atoms, 36 k-points): 8 s on 4 vCPUs (AMD EPYC).", "r²SCAN single point (14 atoms, 144 k-points): 6 s on 16 vCPUs (AMD EPYC).", "r²SCAN single point with band energies, 2 runs (14 atoms, 36 k-points): 6 s (bands at 49 k-points) and 9 s (bands at 100 k-points) on 16 vCPUs (AMD EPYC).", "r²SCAN single point with band energies, 2 runs (14 atoms, 36 k-points): 7 s (bands at 4 k-points) and 10 s (bands at 30 k-points) on 4 vCPUs (AMD EPYC).", "r²SCAN+SOC single point with band energies (14 atoms, 36 k-points, with a search for the band edges over many further k-points): 13 s on 16 vCPUs (AMD EPYC).", "Together these used 3.0 vCPU-hours."]}}